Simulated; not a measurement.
{"step": "Ta(CH3)2Cl* → Ta(CH3)Cl* + CH3*", "face": "ε-TaN(10-11)", "about": "Part of a network of reactions for the thermal atomic layer deposition of TaN on itself. The slab was cut from the crystal at rev-vdW-DF2's lattice (a = 5.210, c = 2.913 Å), and is 9.2 Å thick, with its lowest 58% of atoms held and N outermost. In rev-vdW-DF2 it had the lowest surface energy of 12 endings with the film's own formula, of 4 low-index faces that aren't polar, each in its smallest cell. In rev-vdW-DF2's tests of this slab with Cl, CO and an adatom, a finer k-mesh than the energies' moved an energy of adsorption by up to 0.02 eV (0.7%), a wider cell (where the site was the same) by 0.006 eV (0.3%), and more held layers by 0.03 eV (1.1%), where the percentages are of those energies' mean size. Vibrations are taken on a rigid slab, so by the reduced mass the stretch of a bond to one of its N, other than H's, can be a quarter or more too low. The film is taken to be this form of the crystal, though it may grow in another, or be amorphous.", "method": "Plane-wave PAW DFT in our DFT code. rev-vdW-DF2 made the structures and vibrations, from starts that learned potentials proposed, and r²SCAN+rVV10, optB88-vdW and RPBE are single points on those structures. optB88-vdW is close kin to rev-vdW-DF2, so their agreement shows little, and RPBE has no dispersion, so it binds large fragments too weakly. A star marks what is adsorbed. Each fragment is alone in its cell on a clean face, where a film that grows is crowded and rough. Energies are electronic, with no zero-point energy unless they say so. The slab is Ta48N48, with its lowest 56 atoms held, in a cell of 1.12 nm² by 27.5 Å, with a dipole correction. Its k-mesh is 2×2 shifted for structures and 3×3 shifted for energies, which are extrapolated from a Gaussian smearing of 0.2 eV. Each energy had a search for lower electronic states. rev-vdW-DF2's also tested for a magnet, and the other methods have spin only where it found one. Wavenumbers are with the slab held still, so by the reduced mass the stretch of a bond to one of its atoms is too low, by up to about half where that atom is much the lighter. Reactants and products are each at their lowest found, and apart, from runs that aren't among those timed here. Atoms count as bonded within 1.22 times the sum of their covalent radii plus 0.1 Å, and hollows of different stacking aren't told apart.", "search": "The learned potential PET-MAD began 18 scans and 40 guesses with the bonds half made, and refined the lowest, which it also tried at 24 other places. Another learned potential climbed from 32 copies of the lowest tops. DFT tried 3 of the lowest paths, and a lower one may exist. Moves between sites and conformers are taken to be faster than the step. One calculator jumped between all these structures, which is the likely cause of any warning on its trajectory's energy.", "known_errors": ["Against 15 barriers of small molecules on Ru, Rh, Ir and NiAl, derived from measurements (three are those of functionals that match molecular beams, one of them RPBE), the mean absolute error was 0.41 eV (46% of the mean size) in rev-vdW-DF2, 0.50 (55%) in r²SCAN+rVV10, 0.35 (39%) in optB88-vdW and 0.16 (18%) in RPBE. On average rev-vdW-DF2 put the 7 from the gas 0.56 eV (77%) too low, the 5 splittings on the surface 0.29 eV (31%) too low and the 3 recombinations 0.28 eV (22%) too high. In rev-vdW-DF2, 29 differences between them of over 0.2 eV (0.87 on average) were 58% off, and 86% had the right sign. So rev-vdW-DF2 missed our pass mark (0.2 eV and 25%, with differences under 50% off and 85% right in sign). RPBE met it. Trends between faces are barely tested. No measured case had a halogen, a precursor or a large ligand, or was on Mo or a silicide.", "In all 26 whole reactions that were checked against tabulated enthalpies (of metal halides, carbonyls and RuO₄), all four methods put the way from the gaseous precursor to the film too far uphill, by a mean 1.6 to 1.9 eV a molecule (47% to 57% of the mean size). Their spread doesn't show this error, and how it's shared among the steps is unknown.", "A random 162 steps were searched again on PET-MAD alone, about three times as hard and from another seed. In rev-vdW-DF2 its top was over 0.1 eV lower (about 14% of a typical barrier) in 24, and that much higher in 11. Only 10 of the lower ones were converged saddles that lead to the products, and those were at most 0.5 eV lower.", "As a test of the program alone, VASP made r²SCAN+rVV10 single points on the same structures for 1099 steps of smaller fragments without spin. Its barriers differed from our DFT code's by a mean 0.004 eV (0.6% of their mean size), and by at most 0.03."], "outcome": "The top is a saddle that was converged on DFT's forces, with a negative curvature along its mode. DFT relaxations from its two sides gave the structures before and after it. Those could stop at 0.05 eV/Å, so either may be a shelf and no true minimum.", "top_above_the_reactants_eV": {"rev-vdW-DF2": 0.25, "r²SCAN+rVV10": 0.22, "optB88-vdW": 0.22, "RPBE": 0.24, "range": "0.03 eV, 13% of their mean size (0.03 eV without RPBE)"}, "reaction_energy_eV": {"rev-vdW-DF2": -0.34, "r²SCAN+rVV10": -0.35, "optB88-vdW": -0.4, "RPBE": -0.52, "range": "0.18 eV, 45% of their mean size (0.06 eV without RPBE)", "signs": "agree"}, "rates": {"about": "By transition-state theory, at kT/h over the highest in free energy of the top and the two sides, with no tunnelling, diffusion or count of equivalent paths. Where two fragments meet, a constant is per site, and is to be multiplied by both coverages. The adsorbate's atoms vibrate harmonically on a rigid slab, with imaginary modes and those under 50 cm⁻¹ raised to that, which understates the entropy of what is loosely bound.", "°C": [200, 300, 400], "forward": {"rev-vdW-DF2_zero_point_change_to_the_top_eV": -0.03, "rev-vdW-DF2_prefactor_over_the_top_at_300_°C_per_s": "7.6e+12", "log10_rate_constant_per_s": {"rev-vdW-DF2": [10.5, 11.0, 11.3], "r²SCAN+rVV10": [10.8, 11.2, 11.5], "optB88-vdW": [10.8, 11.2, 11.5], "RPBE": [10.6, 11.1, 11.4], "range": [0.3, 0.2, 0.2], "range_without_RPBE": [0.3, 0.2, 0.2]}}, "backward": {"rev-vdW-DF2_zero_point_change_to_the_top_eV": 0.0, "rev-vdW-DF2_prefactor_over_the_top_at_300_°C_per_s": "1.1e+12", "log10_rate_constant_per_s": {"rev-vdW-DF2": [5.8, 6.9, 7.6], "r²SCAN+rVV10": [6.0, 7.1, 7.8], "optB88-vdW": [5.4, 6.6, 7.4], "RPBE": [4.0, 5.4, 6.4], "range": [2.0, 1.7, 1.4], "range_without_RPBE": [0.6, 0.5, 0.4]}}}, "in_rev-vdW-DF2": {"apart": {"Ta(CH3)2Cl*": "Ta to 2 N and 4 Ta; C to 1 Ta (×2); H to 1 Ta", "Ta(CH3)Cl*": "Ta to 2 N and 4 Ta; C to 1 Ta; H to 1 Ta", "CH3*": "C to 1 Ta"}, "along_the_path": {"before": {"eV_against_the_top_on_the_structures_mesh": -0.24, "parting_Ta1–C6_Å": 2.3, "bonded": "Ta to 2 N and 4 Ta; C to 1 Ta (×2); H to 1 Ta"}, "top": {"eV_against_the_top_on_the_structures_mesh": 0.0, "parting_Ta1–C6_Å": 3.08, "bonded": "Ta to 2 N and 4 Ta; C to 1 Ta (×2); H to 1 Ta"}, "after": {"eV_against_the_top_on_the_structures_mesh": -0.61, "parting_Ta1–C6_Å": 4.36, "bonded": "Ta to 2 N and 4 Ta; C to 1 Ta; H to 1 Ta (×2); C to 2 Ta"}}, "at_the_top": {"bonds_to_the_slab_Å": {"Ta1–N(s)": [1.99, 2.06], "Ta1–Ta(s)": [2.82, 2.97, 3.12, 3.33], "C2–Ta(s)": [2.37], "H5–Ta(s)": [2.13], "C6–Ta(s)": [2.28]}, "own_bonds_Å": {"Ta1–C2": 2.28, "Ta1–Cl10": 2.35}, "bader_charge_e": 0.09, "bader_charges_e": {"Ta1": 1.73, "C2": -0.57, "C6": -0.5, "Cl10": -0.62}, "work_function_eV": {"clean": 4.28, "with_it": 4.49}, "d_band_centre_of_the_bonded_atoms_when_clean_eV": 0.95, "largest_move_of_a_slab_atom_Å": 0.19, "wavenumbers_cm-1": "93i 54 73 106 144 153 174 175 239 278 339 379 410 415 431 597 621 710 1140 1251 1311 1350 1380 1399 2583 2781 2913 2921 2978 3026", "structure_Å": "Ta1 0.00 0.00 1.03; C2 2.12 -0.28 1.83; H3 2.45 0.54 2.49; H4 1.75 -1.11 2.45; H5 3.06 -0.77 1.42; C6 1.12 2.85 1.38; H7 0.47 2.54 2.21; H8 1.06 3.96 1.45; H9 2.15 2.55 1.60; Cl10 -0.90 0.18 3.19; Ta(s) -1.60 0.20 -1.28; Ta(s) 0.36 -2.46 -0.86; Ta(s) 0.32 2.79 -0.76; N(s) 0.50 0.72 -0.84; Ta(s) 2.56 0.05 -0.48; N(s) -1.15 -1.38 0.17"}}, "run_times": ["a search for a fragment's poses with the learned potential PET-MAD (106 atoms): 1,028 s on 16 vCPUs (Intel Xeon).", "a search for a step's saddles with the learned potential PET-MAD (106 atoms): 1,276 s on 16 vCPUs (AMD EPYC).", "rev-vdW-DF2 search for a saddle and its ends in our DFT code, with the learned potential PET-MAD choosing the steps, 2 runs (106 atoms): 1,768 to 1,867 s each on 16 vCPUs (AMD EPYC, Intel Xeon).", "rev-vdW-DF2 relaxation of a slab in our DFT code (96 atoms): 72 s on 16 vCPUs (AMD EPYC).", "rev-vdW-DF2 single point on a slab in our DFT code, with a search for lower electronic states, 2 runs (96 atoms): 88 to 674 s each on 16 vCPUs (AMD EPYC, Intel Xeon).", "r²SCAN+rVV10 single point on a slab in our DFT code, with a search for lower electronic states, 2 runs (96 to 106 atoms): 280 to 480 s each on 16 vCPUs (AMD EPYC).", "optB88-vdW single point on a slab in our DFT code, with a search for lower electronic states, 2 runs (96 to 106 atoms): 127 to 208 s each on 16 vCPUs (AMD EPYC, Intel Xeon).", "RPBE single point on a slab in our DFT code, with a search for lower electronic states, 2 runs (96 to 106 atoms): 100 to 103 s each on 16 vCPUs (AMD EPYC, Intel Xeon).", "searches for saddles and their ends with a learned potential, and not DFT (106 atoms): 33 s on one shared H100.", "a run of our DFT code that needed more memory (106 atoms): 967 s on 16 vCPUs (AMD EPYC).", "rev-vdW-DF2 single point on a slab in our DFT code, with a search for lower electronic states (106 atoms): 348 s on 32 vCPUs (AMD EPYC).", "rev-vdW-DF2 force constants of an adsorbate by finite differences in our DFT code, 2 runs (106 atoms): 767 to 1,219 s each on 16 vCPUs (AMD EPYC, Intel Xeon)."]}